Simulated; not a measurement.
{"property": "capture of carriers at a defect's level", "host": "α-Al₂O₃", "formula": "Al2O3", "space_group": "R-3c", "defect": "C on a site of Al next to La on a site of Al", "symbol": "C_Al–La_Al", "level": "(-2/-3)", "method": "Every value is calculated by DFT, and not measured, in our plane-wave PAW DFT code. Each is under its method's name: the screened hybrid HSE06; DD-r²SCAN, which is r²SCAN with a share of 1/ε∞ = 0.322 of unscreened exact exchange; the middle-range hybrid HISS; or plain r²SCAN, whose gap is too narrow. The cell has 190 sites, on r²SCAN's lattice, with one mean-value k-point and smooth cutoffs centred on 510 eV (HSE06 and HISS) and 540 eV (DD-r²SCAN and r²SCAN). Each charge's start came from a search of many sites, shapes and spins in r²SCAN and HSE06, on an earlier build. HSE06 relaxed those starts. To find two states that a downhill path joins, one charge's structure is then given the other charge and relaxed. Each method relaxed both states at those spins, and followed each along the line through the minima, with closed shells kept unpolarised. Lower electronic states were searched for at both minima's structures, and not at the other points. The points take a looser SCF tolerance than the default, which moved a test's energy by under 0.2 meV. Where the carrier leaves its orbital on the defect, the difference of the two curves is extended as a straight line. Levels have Kumagai and Oba's correction (Phys. Rev. B 89, 195205), and count from that method's own band edges. The ions beyond the cell are added, as a second vibration that a point charge displaces, to the relaxation energies, Huang–Rhys factors, light, barriers and cross-sections. Cross-sections follow Alkauskas, Yan and Van de Walle (Phys. Rev. B 90, 075202), on each method's anharmonic curves. All take HSE06's electron–phonon coupling with the bands within 26 meV of the edge, uncorrected for the cell's charge, and a point charge's Sommerfeld factor at HSE06's harmonic mean mass. That analysis is by our own code. There is no spin–orbit coupling, dispersion term, vibrational entropy or narrowing of the gap by vibrations.", "lab_check": {"result": "This kind missed most of the marks that were set before it was compared with measurements. Only its levels passed. The figures are HSE06's, mostly for Si, Ge and GaN, and no gate oxide or silicon nitride was checked.", "levels": "Passed in HSE06 and DD-r²SCAN, and missed in the other two. 55 of 57 were found, and missed by 0.13 eV on average (10% of the gap), and by up to 0.67. DD-r²SCAN's missed by 0.13, HISS's by 0.18 and r²SCAN's by 0.28. Differences within a host missed by 0.14 eV, which is 90% of their mean size, though those over 0.2 eV had the right sign in 93% of pairs. The only three in oxides (Ga₂O₃ and ZnO) were all about 0.4 eV too shallow (34 to 71% of their depth). HSE06's gaps of GaN and AlN are 8% too narrow, and the other hybrids' 5 to 16% too wide. Oxides' gaps may be further off.", "relaxation_energies": "Missed. 20 were too large by 0.17 eV on average (53% of the measured mean), as an offset and not a factor, and the other hybrids' were larger still. In GaN about 0.07 eV of that comes from how the measured ones are defined. Changes within a host were good to 28%, and those over 0.1 eV had the right sign in 96% of pairs. Ten phonon energies were 37% too low, largely as they leave out the ions beyond the cell.", "light": "Missed. All 16 energies were too low, by 0.45 eV on average (17%; DD-r²SCAN's missed by 12% and HISS's by 11%) and by up to 1.3 in ZnO, though changes over 0.2 eV within a host all had the right sign. Ten widths in GaN were within 11% on average, but their order was unreliable.", "cross_sections": "Missed badly. 30 of 44 got a value. The 16 that release under three times their relaxation energy were off by a median factor of 10, and by up to 10⁵. The other 14 were off by a median factor of about 6,000, and by up to 10¹⁰ or more, nearly all too low, as were all 7 at attractive centres.", "barriers": "Missed. The cross-sections' own had a value for only 11, which missed by 0.02 eV on average, or as much as their size. Of the 16 classical barriers on the curves, 8 were under 0.1 eV, and the rest were 0.12 to 2.3 eV. So a high barrier or a small cross-section here doesn't show that the real capture is slow."}, "known_error": "A random sample, of 69 levels of 25 defects, was repeated in HSE06 in a cell about twice as large, at one k-point. In gaps over 2 eV the levels moved by 0.3% of the gap on average, the relaxation energies by 1.5% of their mean and the barriers by 5% of theirs. In narrower gaps those were 1.3%, 7% and 27%, the last mostly in a few cases. Cross-sections typically moved under twofold, but at worst by over 10⁵ (in Ge). By the later, fuller set of those repeats, about one in nine distances between the minima, and one in seven Huang–Rhys factors, moved by 10% or more. Searching 26 crossings in all coordinates changed their barriers by about 20% of their mean, and lowered 5 by over 0.1 eV. In a small cell, VASP's HSE06 repeated 172 sums of the two relaxation energies to 0.3% of their mean in the wider gaps, and to 0.5% in the narrower. In one more it ended in another electronic state, and was 55% higher. A barrier that rests on an extended curve is rough. Searching 61 defects again, with three times the random moves, found a lower state at 7 of their 183 stable charges (4%).", "definitions": "Q is the mass-weighted distance along the straight line from the higher charge's minimum (x = 0) to the lower's (x = 1). A charge's relaxation energy is its energy at the other's structure above its own minimum. Its phonon energy is from the cell's curvature along Q about that minimum, and its Huang–Rhys factor counts the phonons in its relaxation. A barrier on the curves is the least classical energy at which the two states meet, with the carrier at its band's edge. Tunnelling or a crossing off the line can make a real activation energy far lower, and a repulsive centre's field adds to it. Marcus's is (released − λ)²/4λ, for the mean relaxation energy λ, where the two are within twofold. A capture is inverted if it releases more than the final charge's relaxation energy. Light's energies are vertical ones, between the level and that band's edge. They're given where they lie in the gap and both charges keep the carrier on the defect, and don't show that it glows. A width is at half height, for a Gaussian. It takes one vibration along the line for all those in the cell, and so is narrower than they would give wherever soft and stiff ones both take part. A cross-section is for direct capture by many phonons alone, into one final structure, and is the coefficient over √(3kT/m), with the density-of-states mass. It leaves out capture through excited or hydrogen-like states, other vibrations, Auger capture and light, so a real one can be far larger. The carrier is taken to be in its band, though many oxides trap holes by themselves. A host's atom between the sites, with an empty site beside it, has sometimes just swung aside by about 1 Å, with its bonds whole. A small v is a vacancy.", "notes_with_values_in_HSE06_unless_they_name_another_method": ["Some of these results are doubtful; see the notes after them."], "band_gap_eV": {"HSE06": 8.11, "DD-r²SCAN": 10.15, "HISS": 9.45, "r²SCAN": 7.15}, "level_above_valence_band_eV": {"HSE06": 7.13, "DD-r²SCAN": 8.32, "HISS": 7.85, "r²SCAN": 6.35}, "distance_between_the_minima_u½Å": {"HSE06": 3.01, "DD-r²SCAN": 2.92, "HISS": 2.93, "r²SCAN": 2.99}, "longest_move_of_an_atom_Å": {"HSE06": 0.33, "DD-r²SCAN": 0.34, "HISS": 0.32, "r²SCAN": 0.34}, "part_of_each_relaxation_energy_from_ions_beyond_the_cell_eV": 0.39, "states": [{"charge": -2, "net_spin_μB": 1, "structure_in_HSE06": "One C lies between the sites, with 2 O at 1.41 to 1.43 Å, 1 Al at 2.11 Å and 1 La at 2.78 Å. One La lies 0.67 Å from a 6-fold site of Al, with 10 O at 2.13 to 3.09 Å and 1 C at 2.78 Å. A 6-fold site of Al is empty, 1.38 Å from the C and 2.77 Å from the La. Those two atoms are 2.78 Å apart.", "relaxation_energy_eV": {"HSE06": 1.78, "DD-r²SCAN": 1.85, "HISS": 1.85, "r²SCAN": 1.75}, "phonon_energy_meV": {"HSE06": 35, "DD-r²SCAN": 37, "HISS": 36, "r²SCAN": 35}, "Huang_Rhys_factor": {"HSE06": 44.0, "DD-r²SCAN": 43.0, "HISS": 44.0, "r²SCAN": 43.0}}, {"charge": -3, "net_spin_μB": 0, "structure_in_HSE06": "One C lies between the sites, with 2 O at 1.47 to 1.55 Å, 1 Al at 1.99 Å and 1 La at 2.48 Å. One La lies 0.76 Å from a 6-fold site of Al, with 9 O at 2.15 to 2.93 Å and 1 C at 2.48 Å. A 6-fold site of Al is empty, 1.13 Å from the C and 2.63 Å from the La. Those two atoms are 2.48 Å apart. Of the host's other atoms, these have drawn apart: O–Al from 1.97 to 2.65 Å, Al–O from 1.97 to 2.72 Å and Al–O from 1.97 to 2.59 Å.", "relaxation_energy_eV": {"HSE06": 1.69, "DD-r²SCAN": 1.81, "HISS": 1.8, "r²SCAN": 1.64}, "phonon_energy_meV": {"HSE06": 38, "DD-r²SCAN": 40, "HISS": 40, "r²SCAN": 38}, "Huang_Rhys_factor": {"HSE06": 38.0, "DD-r²SCAN": 39.0, "HISS": 39.0, "r²SCAN": 37.0}}], "electron_capture": {"reaction": "C_Al–La_Al(-2) + e⁻ → C_Al–La_Al(-3)", "centre": "repulsive", "energy_released_eV": {"HSE06": 0.99, "DD-r²SCAN": 1.83, "HISS": 1.59, "r²SCAN": 0.8}, "barrier_on_the_curves_eV": {"HSE06": 0.08, "DD-r²SCAN": 0.0, "HISS": 0.01}, "Marcus's_barrier_eV": {"HSE06": 0.08, "DD-r²SCAN": 0.0, "HISS": 0.01, "r²SCAN": 0.12}, "absorbed_light_that_frees_the_carrier_eV": {"HSE06": 2.77, "DD-r²SCAN": 3.68, "HISS": 3.44, "r²SCAN": 2.55}, "doubts_on_the_cross_section": "With the coupling at C_Al–La_Al(-2) instead, HSE06 gives 6.3e-21 cm².", "direct_multiphonon_cross_section_at_300_K_cm²": {"HSE06": 1.1e-19, "DD-r²SCAN": 1.6e-18, "HISS": 1.3e-18, "r²SCAN": 2.8e-20}, "its_range_among_the_hybrids_in_decades": 1.2, "in_HSE06": {"coupling_eV_per_u½Å": 0.029, "coupling_taken_at": "C_Al–La_Al(-3)", "Sommerfeld_factor_at_300_K": 0.00023, "coefficient_at_300_K_cm³_per_s": 2e-12, "cross_section_cm²": {"150 K": 4.4e-21, "450 K": 5.3e-19}, "its_activation_energy_near_300_K_eV": 0.11}}, "hole_capture": {"reaction": "C_Al–La_Al(-3) + h⁺ → C_Al–La_Al(-2)", "centre": "attractive", "energy_released_eV": {"HSE06": 7.13, "DD-r²SCAN": 8.32, "HISS": 7.85, "r²SCAN": 6.35}, "barrier_on_the_curves_eV": {"HSE06": "over 2.5", "DD-r²SCAN": "over 2.5", "HISS": "over 2.5", "r²SCAN": "over 2.5"}, "Marcus's_barrier_eV": {"HSE06": "over 2.5", "DD-r²SCAN": "over 2.5", "HISS": "over 2.5", "r²SCAN": "over 2.5"}, "emitted_light_eV": {"HSE06": 5.35, "DD-r²SCAN": 6.47, "HISS": 6.01, "r²SCAN": 4.6}, "its_width_at_0_K_eV": {"HSE06": 0.72, "DD-r²SCAN": 0.74, "HISS": 0.74, "r²SCAN": 0.71}, "absorbed_light_that_frees_the_carrier_eV": {"DD-r²SCAN": 10.13}, "doubts_on_the_cross_section": "In HSE06 the capture releases over three times its relaxation energy, where one vibration gives far too little, and other routes usually take over. An attractive centre often captures much faster through its hydrogen-like states.", "direct_multiphonon_cross_section_at_300_K_cm²": {"HSE06": "under 1e-24", "DD-r²SCAN": "under 1e-24", "HISS": "under 1e-24", "r²SCAN": "under 1e-24"}, "in_HSE06": {"coupling_eV_per_u½Å": 0.013, "coupling_taken_at": "C_Al–La_Al(-2)", "Sommerfeld_factor_at_300_K": 46.0}}, "agreement_between_methods": {"the_level_lies": {"in the gap's upper half": "HSE06, DD-r²SCAN, HISS and r²SCAN"}, "the_lower_barrier_on_the_curves_is": {"the electron's": "HSE06, DD-r²SCAN, HISS and r²SCAN"}, "the_electron's_capture_is": {"not inverted": "HSE06, HISS and r²SCAN", "inverted": "DD-r²SCAN"}, "the_hole's_capture_is": {"inverted": "HSE06, DD-r²SCAN, HISS and r²SCAN"}, "range_of_λ_among_the_hybrids_as_percent_of_its_mean": 5}, "atoms_in_HSE06": {"orbital_that_takes_the_carrier": "By Löwdin's projections at x = 0.5 and one k-point, which can make like atoms differ, it has 68% on C1 (mostly p) and 6% on La1 (mostly d), and 0% on the half of the atoms that is furthest from the defect.", "bonds_and_near_distances_that_change_most_Å_from_-2_to_-3": ["O11–Al1 2.299 → 2.645", "Al1–O12 2.281 → 2.586", "C1–La1 2.778 → 2.482", "Al1–C1 2.111 → 1.992", "O2–C1 1.428 → 1.546", "O10–Al2 2.062 → 2.175"], "columns": "atom | place at x = 0, in Å from the defect's middle | move to x = 1, in Å | moments at x = 0 and 1, in μB | Bader charges likewise", "nearest_atoms": ["C1 | 0.26 -0.97 -0.53 | -0.05 0.15 0.22 | 0.59 0.00 | 0.44 -0.22", "La1 | -0.14 1.77 -0.26 | 0.00 -0.13 0.04 | 0.03 0.00 | 2.12 2.07", "O1 | 1.18 0.02 -0.12 | 0.20 0.05 -0.01 | 0.08 0.00 | -1.48 -1.49", "O2 | 0.74 -2.26 -0.14 | -0.01 0.00 0.02 | 0.08 0.00 | -1.50 -1.49", "O3 | -0.89 0.59 2.10 | -0.03 0.02 0.04 | 0.00 0.00 | -1.69 -1.69", "O4 | -0.89 -2.11 2.20 | -0.01 0.00 0.01 | 0.00 0.00 | -1.71 -1.71", "Al1 | -0.08 -0.81 -2.60 | 0.01 0.04 0.33 | 0.03 0.00 | 2.56 2.52", "O5 | -2.26 1.86 -0.03 | -0.02 -0.01 0.01 | 0.00 0.00 | -1.62 -1.63", "O6 | 1.47 -0.82 2.25 | 0.01 0.02 0.01 | 0.00 0.00 | -1.71 -1.71", "O7 | -2.10 -0.61 -0.09 | -0.12 -0.02 -0.01 | 0.06 0.00 | -1.68 -1.70", "O8 | 0.80 3.73 -0.04 | -0.02 -0.04 0.01 | 0.00 0.00 | -1.65 -1.66", "O9 | 1.77 -0.93 -2.35 | -0.01 0.00 0.01 | 0.04 0.00 | -1.72 -1.74", "Al2 | 2.33 0.39 1.31 | 0.03 0.03 0.03 | 0.01 0.00 | 2.58 2.58", "O10 | 3.24 -0.79 -0.12 | 0.10 -0.04 -0.04 | 0.00 0.00 | -1.71 -1.71", "O11 | 0.61 -2.09 -4.38 | 0.02 -0.02 -0.07 | 0.00 0.00 | -1.72 -1.71", "O12 | 0.62 0.47 -4.36 | 0.01 0.04 -0.05 | 0.00 0.00 | -1.72 -1.71"]}, "curves_in_HSE06": {"columns": "x | Q in u½Å | the cell's energy in eV above its own minimum, of C_Al–La_Al(-2) | of C_Al–La_Al(-3). Brackets mark a point that the curve leaves out, as one charge's electrons are changing their state there or before it, and a dash one that wasn't obtained.", "points": ["-1.37 | -4.13 | 2.637 | –", "-1.03 | -3.11 | 1.423 | (4.211)", "-0.68 | -2.06 | 0.606 | (3.148)", "-0.33 | -0.98 | 0.137 | 2.135", "0.00 | 0.00 | 0.000 | 1.296", "0.25 | 0.75 | 0.082 | 0.768", "0.50 | 1.51 | 0.332 | 0.359", "0.75 | 2.26 | 0.762 | 0.094", "1.00 | 3.01 | 1.384 | 0.000", "1.31 | 3.94 | 2.436 | 0.158", "1.59 | 4.80 | 3.709 | 0.616", "1.88 | 5.67 | 5.293 | 1.414", "2.18 | 6.56 | 7.229 | 2.612"]}, "host_crystal": {"primitive_cell_Å": ["-4.7596 0.0000 0.0000", "2.3798 -4.1219 0.0000", "-2.3798 1.3740 4.3321"], "supercell_matrix": [[-2, -3, -1], [0, 2, -1], [3, 0, -1]], "nearest_image_Å": 12.7, "means_over_directions_in_r²SCAN": {"optical_permittivity": 3.1, "static_permittivity": 10.1, "mean_longitudinal_optical_phonon_meV": 108}, "masses_of_one_band_and_valley_in_HSE06": {"electron": {"density_of_states": 0.38, "harmonic_mean": 0.38}, "hole": {"density_of_states": 2.1, "harmonic_mean": 0.9}}}, "notes_on_the_results": {"notes_with_values_in_HSE06_unless_they_name_another_method": ["In C_Al–La_Al(-2), C has left its site.", "This C_Al–La_Al(-3) lies 0.82 eV above the lowest that was found at that charge, and so is metastable. The level between the two charges' lowest states is at 6.30 eV from the valence band's edge.", "In C_Al–La_Al(-3), C has left its site."]}, "run_times": ["HSE06 relaxation and search for lower electronic states in our DFT code, 4 runs (190 atoms): 22 to 32 s each on one H100.", "HSE06 in our DFT code: both charges' relaxations, the points of both curves, and the searches for lower electronic states (190 atoms): 158 s on one H100.", "HSE06 relaxation of the perfect supercell, and band edges in the primitive cell, in our DFT code (190 atoms): 22 s on one H200.", "HSE06 electron–phonon couplings with the band edges in our DFT code (190 atoms): 111 s on one H100.", "DD-r²SCAN in our DFT code: both charges' relaxations, the points of both curves, and the searches for lower electronic states (190 atoms): 200 s on one H100.", "DD-r²SCAN relaxation of the perfect supercell, and band edges in the primitive cell, in our DFT code (190 atoms): 14 s on one H200.", "HISS in our DFT code: both charges' relaxations, the points of both curves, and the searches for lower electronic states (190 atoms): 201 s on one H100.", "HISS relaxation of the perfect supercell, and band edges in the primitive cell, in our DFT code (190 atoms): 28 s on one H200.", "r²SCAN in our DFT code: both charges' relaxations, the points of both curves, and the searches for lower electronic states (190 atoms): 659 s on 32 vCPUs (Intel Xeon 6975P-C).", "r²SCAN relaxation of the perfect supercell, and band edges in the primitive cell, in our DFT code (190 atoms): 12 s on 32 vCPUs (AMD EPYC)."]}